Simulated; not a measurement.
{"material": "Ni₃Ge on InP(110)", "family": "metallic compounds on III–V and II–VI semiconductors", "design": {"semiconductor": "InP", "face": "(110)", "contact": "Ni3Ge"}, "name": "Ni₃Ge on InP(110)", "semiconductor": "InP", "semiconductor_face": "(110)", "contact": "Ni3Ge", "contact_structure": "Cu₃Au type", "contact_space_group": "Pm-3m", "spin": "none, so any magnetic order is left out", "terminating_element": null, "segregated_element": null, "method": "Periodic cells of alternating semiconductor and contact, each with two interfaces and its own orientation of the contact, which takes the strain. The learned potential PET-MAD chose each cell's endings and arrangement. Our DFT code then relaxed all but the semiconductor's middle in r²SCAN (PAW, 480 eV). A barrier joins r²SCAN's Fermi level to the bulk's HSE06 band edges through the electrostatic potential in that middle, with spin–orbit coupling in the valence edge. It and the interface energy are means of the cell's two interfaces. The interface energy is against the bulk semiconductor and the strained contact, whose strain energy is the learned potential's, at the chemical potentials given, which are in the middle of any range that is left free, and against the pure element for any added atoms. That with no reservoir has each cell at the potentials that favour it least, of those that the two crystals allow. A relaxation has settled once its forces are under 0.12 eV/Å and the next step promises under 0.03 eV, or once they are under 0.35 eV/Å and two steps have gained under 0.03 eV.", "check_against_measurements": {"summary": "This method failed its comparison with measurements on such contacts. Against 47 published barriers of cleanly laid contacts on III–V crystals, nearly all pure metals and two on an antimony-covered face, it was 0.30 eV off (root mean square), and 0.19 eV too low on average. The difference between two contacts on one crystal was 0.22 eV off, which is worse than the 0.17 eV of predicting none, though the difference between two semiconductors under one metal did beat that. These compounds, the ordered alloys and interface energies are unchecked. So these values are this method's, and aren't known to be a real contact's.", "properties": {}}, "notes": ["every interface is clean and at 0 K; the search lets the outer 3 to 4 Å of each crystal mix, which for a reactive metal can take up most or all of the contact, as that may be only 11 Å thick", "the search is short and can miss the lowest arrangement, and the barriers have no image lowering or band bending", "the k-mesh is shifted to leave out the zone's centre, so states at a band's very edge aren't sampled; a negative barrier means that the Fermi level lies in the band, and its size is rough", "VASP supplied the band edges' small steps from the k-mesh to the true extrema, and the spin–orbit shift"], "electron_barrier_eV": 0.31, "hole_barrier_eV": 1.02, "hse06_band_gap_eV": 1.34, "interface_energy_J_per_m2": 0.71, "interface_energy_with_no_reservoir_J_per_m2": 0.93, "values_are": "means over the cells", "cells_without_a_result": 0, "barrier_standard_error_eV": 0.08, "barrier_standard_error_is": "from the 0.14 eV by which such a contact's cells usually scatter", "chemical_potentials_against_the_elements_eV": {"In": -0.38, "P": -0.38, "Ni": -0.16, "Ge": -0.49}, "cells": [{"contact_face": "(100)", "contact_strains_percent": [2.3, -3.5], "area_angstrom2": 73.9, "formula": "Ge24In39Ni87P39", "electron_barrier_eV": 0.21, "hole_barrier_eV": 1.13, "interface_energy_J_per_m2": 0.6, "rough_electron_barriers_at_the_semiconductors_upper_and_lower_faces_from_the_field_in_its_middle_eV": [0.27, 0.15], "k_mesh": [4, 4, 1], "largest_force_eV_per_angstrom": 0.034, "relaxation_settled": true, "thickest_mixed_layer_angstrom": 0.8, "contact_atoms": 111, "contact_atoms_over_3.6_angstrom_from_the_semiconductors": 78, "structure_from_the_learned_potential": {"lattice_angstrom": [[4.174, 5.904, 0.0], [-8.349, 5.904, 0.0], [1.991, -2.837, 43.064]], "species": ["Ni", "Ni", "Ni", "Ni", "Ni", "Ni", "Ge", "Ge", "Ge", "Ge", "Ge", "Ge", "Ni", "Ni", "Ni", "Ni", "Ni", "Ni", "Ni", "Ni", "Ni", "Ni", "Ni", "Ni", "P", "P", "P", "In", "In", "Ni", "In", "In", "In", "P", "In", "P", "P", "P", "P", "P", "In", "In", "In", "In", "In", "In", "P", "P", "P", "In", "In", "In", "P", "P", "P", "In", "In", "In", "P", "P", "P", "In", "In", "In", "P", "P", "P", "In", "In", "In", "P", "P", "P", "In", "In", "In", "P", "P", "P", "P", "In", "P", "In", "P", "In", "In", "In", "P", "In", "P", "P", "P", "P", "In", "P", "In", "In", "In", "In", "In", "Ni", "Ni", "P", "P", "P", "Ni", "Ni", "Ni", "Ni", "Ni", "Ni", "Ni", "Ni", "Ni", "Ni", "Ni", "Ni", "Ge", "Ge", "Ge", "Ge", "Ge", "Ge", "Ni", "Ni", "Ni", "Ni", "Ni", "Ni", "Ni", "Ni", "Ni", "Ni", "Ni", "Ni", "Ni", "Ni", "Ni", "Ni", "Ni", "Ni", "Ge", "Ni", "Ge", "Ni", "Ge", "Ni", "Ge", "Ni", "Ge", "Ni", "Ge", "Ni", "Ni", "Ni", "Ni", "Ni", "Ni", "Ni", "Ni", "Ni", "Ni", "Ni", "Ni", "Ni", "Ge", "Ni", "Ge", "Ni", "Ge", "Ni", "Ge", "Ni", "Ge", "Ni", "Ge", "Ni", "Ni", "Ni", "Ni", "Ni", "Ni", "Ni", "Ni", "Ni", "Ni", "Ni", "Ni", "Ni"], "cartesian_positions_angstrom": [[-4.146, 11.625, -15.187], [-1.322, 9.605, -15.177], [-3.456, 6.656, -15.18], [1.455, 7.68, -15.169], [-6.178, 8.613, -15.156], [-0.636, 4.732, -15.141], [-3.782, 9.131, -15.134], [-0.981, 7.161, -15.112], [-5.866, 6.181, -15.108], [-3.074, 4.217, -15.094], [1.805, 5.202, -15.086], [-0.28, 2.271, -15.084], [-2.398, 8.106, -13.43], [-2.808, 10.637, -13.423], [-2.087, 5.708, -13.378], [2.879, 6.699, -13.369], [-4.523, 5.177, -13.371], [0.758, 3.751, -13.368], [0.448, 6.242, -13.36], [-7.217, 7.177, -13.336], [-5.155, 10.107, -13.336], [-1.67, 3.269, -13.332], [0.069, 8.646, -13.299], [-4.737, 7.611, -13.281], [-1.474, 9.596, -12.151], [-6.179, 8.628, -12.053], [1.546, 7.695, -11.992], [-0.592, 4.949, -11.51], [-4.149, 11.755, -11.45], [-3.57, 9.031, -11.444], [-3.491, 6.371, -11.29], [-2.298, 2.749, -9.493], [2.051, 2.956, -9.454], [-4.079, 4.6, -9.377], [-1.996, 9.008, -9.396], [-4.212, 10.37, -9.37], [-0.155, 4.21, -9.196], [-2.06, 7.457, -7.359], [-6.22, 7.394, -7.348], [2.035, 7.316, -7.324], [-0.063, 5.888, -7.278], [0.022, 0.045, -7.264], [-4.118, 5.939, -7.256], [-2.087, 8.855, -5.218], [-6.262, 8.855, -5.218], [-2.087, 2.952, -5.218], [-4.174, 4.428, -5.218], [-4.174, 10.331, -5.218], [0.0, 4.428, -5.218], [-4.174, 5.904, -3.131], [-4.174, 11.807, -3.131], [0.0, 5.904, -3.131], [-2.087, 7.38, -3.131], [-6.262, 7.38, -3.131], [2.087, 7.38, -3.131], [-2.087, 8.855, -1.044], [-6.262, 8.855, -1.044], [-2.087, 2.952, -1.044], [-4.174, 4.428, -1.044], [-4.174, 10.331, -1.044], [0.0, 4.428, -1.044], [-4.174, 5.904, 1.044], [-8.349, 5.904, 1.044], [0.0, 5.904, 1.044], [-2.087, 7.38, 1.044], [-6.262, 7.38, 1.044], [2.087, 7.38, 1.044], [-2.087, 8.855, 3.131], [-6.262, 8.855, 3.131], [-2.087, 2.952, 3.131], [-4.174, 4.428, 3.131], [-4.174, 10.331, 3.131], [0.0, 4.428, 3.131], [-4.174, 5.904, 5.218], [-8.349, 5.904, 5.218], [0.0, 5.904, 5.218], [-2.087, 7.38, 5.218], [-6.262, 7.38, 5.218], [2.087, 7.38, 5.218], [-4.206, 10.272, 7.263], [-2.076, 2.994, 7.268], [0.025, 4.435, 7.292], [-2.092, 8.848, 7.32], [-4.181, 4.438, 7.322], [-6.288, 8.795, 7.342], [0.056, 5.962, 9.323], [4.084, 5.825, 9.331], [-2.047, 1.542, 9.352], [-4.143, 5.907, 9.417], [-6.336, 7.254, 9.438], [-2.06, 7.387, 9.446], [-4.359, 10.057, 11.252], [0.056, 4.663, 11.456], [-1.876, 2.924, 11.491], [-4.126, 4.368, 11.504], [-2.124, 8.886, 11.537], [1.798, 2.782, 11.549], [0.646, 6.433, 13.35], [-4.231, 5.903, 13.512], [3.533, 5.024, 13.535], [-3.514, 3.213, 13.542], [-1.112, 1.73, 13.719], [1.308, 1.916, 14.062], [-2.115, 8.721, 14.149], [-1.51, 3.819, 14.327], [-0.649, 7.722, 15.348], [-5.949, 9.288, 15.386], [-5.611, 6.813, 15.387], [-5.246, 4.307, 15.412], [-3.168, 7.287, 15.419], [-3.522, 9.769, 15.446], [-0.414, 5.32, 15.47], [-8.029, 6.352, 15.469], [2.03, 5.857, 15.476], [-2.899, 4.864, 15.534], [0.007, 2.892, 15.562], [-2.516, 2.368, 15.658], [-4.559, 8.295, 17.16], [-6.644, 5.314, 17.166], [-1.794, 6.314, 17.209], [1.032, 4.353, 17.213], [-1.067, 1.374, 17.266], [-3.905, 3.374, 17.267], [-4.907, 10.743, 17.243], [-2.105, 8.731, 17.241], [-4.274, 5.859, 17.267], [0.61, 6.766, 17.292], [-6.938, 7.767, 17.289], [-1.419, 3.875, 17.326], [-5.944, 9.259, 19.015], [-3.516, 9.743, 18.993], [-3.179, 7.293, 19.014], [-0.745, 7.781, 19.042], [-0.395, 5.317, 19.048], [2.05, 5.812, 19.034], [-8.026, 6.294, 19.024], [-5.606, 6.801, 19.06], [-5.28, 4.346, 19.018], [-2.844, 4.84, 19.026], [-2.481, 2.368, 19.028], [-0.029, 2.852, 19.026], [-4.561, 8.273, 20.8], [-4.901, 10.724, 20.801], [-1.786, 6.306, 20.806], [-2.139, 8.77, 20.806], [1.007, 4.334, 20.804], [0.655, 6.797, 20.81], [-6.651, 5.319, 20.807], [-7.001, 7.786, 20.814], [-3.873, 3.354, 20.805], [-4.215, 5.81, 20.813], [-1.081, 1.382, 20.804], [-1.437, 3.84, 20.805], [-5.954, 9.254, 22.587], [-3.521, 9.746, 22.592], [-3.175, 7.287, 22.588], [-0.741, 7.779, 22.585], [-0.391, 5.316, 22.585], [2.046, 5.809, 22.58], [-8.042, 6.302, 22.587], [-5.61, 6.796, 22.586], [-5.262, 4.334, 22.589], [-2.826, 4.825, 22.589], [-2.478, 2.364, 22.586], [-0.042, 2.858, 22.589], [-4.564, 8.272, 24.373], [-4.914, 10.736, 24.361], [-1.781, 6.3, 24.368], [-2.128, 8.759, 24.369], [1.005, 4.331, 24.369], [0.653, 6.79, 24.361], [-6.651, 5.32, 24.375], [-6.992, 7.774, 24.372], [-3.869, 3.347, 24.368], [-4.223, 5.815, 24.364], [-1.082, 1.38, 24.372], [-1.432, 3.837, 24.363], [-5.95, 9.252, 26.153], [-3.528, 9.756, 26.13], [-3.181, 7.286, 26.15], [-0.74, 7.771, 26.15], [-0.389, 5.308, 26.143], [2.049, 5.803, 26.138], [-8.036, 6.307, 26.161], [-5.602, 6.792, 26.17], [-5.261, 4.334, 26.145], [-2.826, 4.82, 26.125], [-2.483, 2.354, 26.142], [-0.041, 2.855, 26.143]]}, "structure_relaxed_in_r2scan": {"lattice_angstrom": [[4.174, 5.904, 0.0], [-8.349, 5.904, 0.0], [1.991, -2.829, 43.084]], "species": ["Ni", "Ni", "Ni", "Ni", "Ni", "Ni", "Ge", "Ge", "Ge", "Ge", "Ge", "Ge", "Ni", "Ni", "Ni", "Ni", "Ni", "Ni", "Ni", "Ni", "Ni", "Ni", "Ni", "Ni", "P", "P", "P", "In", "In", "Ni", "In", "In", "In", "P", "In", "P", "P", "P", "P", "P", "In", "In", "In", "In", "In", "In", "P", "P", "P", "In", "In", "In", "P", "P", "P", "In", "In", "In", "P", "P", "P", "In", "In", "In", "P", "P", "P", "In", "In", "In", "P", "P", "P", "In", "In", "In", "P", "P", "P", "P", "In", "P", "In", "P", "In", "In", "In", "P", "In", "P", "P", "P", "P", "In", "P", "In", "In", "In", "In", "In", "Ni", "Ni", "P", "P", "P", "Ni", "Ni", "Ni", "Ni", "Ni", "Ni", "Ni", "Ni", "Ni", "Ni", "Ni", "Ni", "Ge", "Ge", "Ge", "Ge", "Ge", "Ge", "Ni", "Ni", "Ni", "Ni", "Ni", "Ni", "Ni", "Ni", "Ni", "Ni", "Ni", "Ni", "Ni", "Ni", "Ni", "Ni", "Ni", "Ni", "Ge", "Ni", "Ge", "Ni", "Ge", "Ni", "Ge", "Ni", "Ge", "Ni", "Ge", "Ni", "Ni", "Ni", "Ni", "Ni", "Ni", "Ni", "Ni", "Ni", "Ni", "Ni", "Ni", "Ni", "Ge", "Ni", "Ge", "Ni", "Ge", "Ni", "Ge", "Ni", "Ge", "Ni", "Ge", "Ni", "Ni", "Ni", "Ni", "Ni", "Ni", "Ni", "Ni", "Ni", "Ni", "Ni", "Ni", "Ni"], "cartesian_positions_angstrom": [[-4.148, 11.628, -15.192], [-1.317, 9.581, -15.189], [-3.456, 6.666, -15.193], [1.453, 7.686, -15.188], [-6.175, 8.604, -15.171], [-0.622, 4.726, -15.156], [-3.783, 9.131, -15.136], [-0.986, 7.149, -15.097], [-5.859, 6.177, -15.105], [-3.072, 4.225, -15.086], [1.812, 5.202, -15.087], [-0.281, 2.264, -15.088], [-2.397, 8.13, -13.43], [-2.793, 10.642, -13.439], [-2.077, 5.7, -13.395], [2.877, 6.689, -13.36], [-4.522, 5.173, -13.374], [0.76, 3.751, -13.37], [0.464, 6.249, -13.359], [-7.218, 7.186, -13.331], [-5.155, 10.1, -13.347], [-1.657, 3.259, -13.335], [0.079, 8.653, -13.287], [-4.742, 7.615, -13.275], [-1.47, 9.604, -12.151], [-6.18, 8.631, -12.054], [1.554, 7.697, -11.993], [-0.589, 4.962, -11.525], [-4.137, 11.723, -11.481], [-3.551, 9.013, -11.408], [-3.461, 6.368, -11.326], [-2.314, 2.764, -9.489], [2.059, 2.991, -9.462], [-4.083, 4.629, -9.392], [-1.979, 9.013, -9.399], [-4.2, 10.394, -9.375], [-0.165, 4.204, -9.212], [-2.055, 7.458, -7.339], [-6.221, 7.404, -7.353], [2.032, 7.319, -7.314], [-0.063, 5.879, -7.293], [0.024, 0.05, -7.268], [-4.115, 5.944, -7.26], [-2.087, 8.855, -5.218], [-6.262, 8.855, -5.218], [-2.087, 2.952, -5.218], [-4.174, 4.428, -5.218], [-4.174, 10.331, -5.218], [0.0, 4.428, -5.218], [-4.174, 5.904, -3.131], [-4.174, 11.807, -3.131], [0.0, 5.904, -3.131], [-2.087, 7.38, -3.131], [-6.262, 7.38, -3.131], [2.087, 7.38, -3.131], [-2.087, 8.855, -1.044], [-6.262, 8.855, -1.044], [-2.087, 2.952, -1.044], [-4.174, 4.428, -1.044], [-4.174, 10.331, -1.044], [0.0, 4.428, -1.044], [-4.174, 5.904, 1.044], [-8.349, 5.904, 1.044], [0.0, 5.904, 1.044], [-2.087, 7.38, 1.044], [-6.262, 7.38, 1.044], [2.087, 7.38, 1.044], [-2.087, 8.855, 3.131], [-6.262, 8.855, 3.131], [-2.087, 2.952, 3.131], [-4.174, 4.428, 3.131], [-4.174, 10.331, 3.131], [0.0, 4.428, 3.131], [-4.174, 5.904, 5.218], [-8.349, 5.904, 5.218], [0.0, 5.904, 5.218], [-2.087, 7.38, 5.218], [-6.262, 7.38, 5.218], [2.087, 7.38, 5.218], [-4.208, 10.278, 7.264], [-2.076, 3.002, 7.264], [0.025, 4.441, 7.284], [-2.091, 8.852, 7.331], [-4.181, 4.447, 7.314], [-6.289, 8.794, 7.354], [0.05, 5.967, 9.321], [4.076, 5.832, 9.34], [-2.054, 1.551, 9.336], [-4.142, 5.92, 9.409], [-6.34, 7.261, 9.438], [-2.062, 7.406, 9.454], [-4.373, 10.081, 11.274], [0.044, 4.678, 11.46], [-1.898, 2.95, 11.475], [-4.141, 4.423, 11.498], [-2.126, 8.928, 11.543], [1.791, 2.801, 11.551], [0.637, 6.433, 13.371], [-4.233, 5.877, 13.541], [3.528, 5.008, 13.565], [-3.514, 3.197, 13.49], [-1.113, 1.738, 13.674], [1.346, 1.911, 14.067], [-2.103, 8.721, 14.15], [-1.516, 3.815, 14.327], [-0.643, 7.724, 15.354], [-5.945, 9.283, 15.392], [-5.601, 6.802, 15.389], [-5.252, 4.303, 15.421], [-3.158, 7.289, 15.415], [-3.515, 9.76, 15.453], [-0.42, 5.308, 15.459], [-8.018, 6.349, 15.454], [2.018, 5.84, 15.474], [-2.895, 4.859, 15.535], [0.007, 2.882, 15.546], [-2.51, 2.367, 15.636], [-4.561, 8.287, 17.161], [-6.641, 5.31, 17.16], [-1.788, 6.298, 17.203], [1.029, 4.358, 17.206], [-1.075, 1.361, 17.253], [-3.901, 3.369, 17.262], [-4.899, 10.742, 17.244], [-2.098, 8.712, 17.248], [-4.266, 5.853, 17.27], [0.613, 6.771, 17.299], [-6.948, 7.77, 17.292], [-1.413, 3.848, 17.323], [-5.94, 9.259, 19.01], [-3.514, 9.734, 18.998], [-3.175, 7.283, 19.014], [-0.742, 7.773, 19.059], [-0.395, 5.309, 19.052], [2.054, 5.804, 19.042], [-8.021, 6.286, 19.024], [-5.6, 6.798, 19.068], [-5.28, 4.339, 19.016], [-2.839, 4.828, 19.028], [-2.479, 2.361, 19.032], [-0.027, 2.845, 19.04], [-4.561, 8.268, 20.799], [-4.894, 10.716, 20.809], [-1.786, 6.302, 20.807], [-2.143, 8.769, 20.813], [1.009, 4.33, 20.802], [0.66, 6.794, 20.82], [-6.65, 5.318, 20.807], [-6.999, 7.785, 20.82], [-3.873, 3.349, 20.806], [-4.208, 5.799, 20.819], [-1.078, 1.377, 20.803], [-1.438, 3.836, 20.817], [-5.95, 9.252, 22.592], [-3.517, 9.743, 22.604], [-3.175, 7.284, 22.593], [-0.741, 7.776, 22.586], [-0.388, 5.313, 22.588], [2.049, 5.805, 22.583], [-8.04, 6.301, 22.592], [-5.607, 6.793, 22.585], [-5.261, 4.33, 22.597], [-2.824, 4.822, 22.599], [-2.474, 2.362, 22.592], [-0.038, 2.855, 22.595], [-4.564, 8.273, 24.387], [-4.913, 10.739, 24.363], [-1.78, 6.297, 24.378], [-2.122, 8.75, 24.375], [1.006, 4.33, 24.382], [0.652, 6.791, 24.36], [-6.651, 5.319, 24.387], [-6.99, 7.773, 24.375], [-3.868, 3.345, 24.381], [-4.226, 5.818, 24.366], [-1.081, 1.381, 24.384], [-1.428, 3.833, 24.365], [-5.949, 9.252, 26.165], [-3.526, 9.758, 26.129], [-3.18, 7.286, 26.164], [-0.738, 7.769, 26.164], [-0.39, 5.307, 26.151], [2.05, 5.804, 26.135], [-8.032, 6.316, 26.175], [-5.601, 6.79, 26.172], [-5.26, 4.332, 26.156], [-2.826, 4.819, 26.12], [-2.483, 2.349, 26.157], [-0.041, 2.855, 26.152]]}}, {"contact_face": "(110)", "contact_strains_percent": [2.3, 2.3], "area_angstrom2": 73.9, "formula": "Ge20In43Ni69P44", "electron_barrier_eV": 0.43, "hole_barrier_eV": 0.9, "interface_energy_J_per_m2": 0.73, "k_mesh": [4, 4, 1], "largest_force_eV_per_angstrom": 0.043, "relaxation_settled": true, "thickest_mixed_layer_angstrom": 0.2, "contact_atoms": 89, "contact_atoms_over_3.6_angstrom_from_the_semiconductors": 56, "structure_from_the_learned_potential": {"lattice_angstrom": [[4.174, 5.904, 0.0], [-8.349, 5.904, 0.0], [-1.689, -2.938, 43.171]], "species": ["Ni", "Ni", "Ni", "Ni", "Ni", "Ni", "Ni", "Ni", "Ni", "Ni", "Ni", "Ge", "Ge", "Ge", "Ge", "Ni", "Ni", "Ni", "Ni", "Ni", "Ni", "Ni", "Ni", "Ni", "P", "P", "In", "In", "P", "P", "In", "In", "In", "P", "In", "In", "P", "P", "P", "In", "P", "P", "In", "In", "P", "In", "In", "P", "In", "P", "In", "In", "In", "P", "P", "P", "In", "In", "In", "P", "P", "P", "In", "In", "In", "P", "P", "P", "In", "In", "In", "P", "P", "P", "In", "In", "In", "P", "P", "P", "In", "In", "In", "P", "P", "P", "P", "In", "In", "P", "P", "In", "In", "P", "In", "P", "In", "P", "P", "In", "In", "P", "P", "In", "In", "P", "P", "In", "In", "P", "Ni", "P", "Ni", "Ni", "Ni", "Ni", "Ni", "Ni", "Ni", "Ni", "Ni", "Ni", "Ge", "Ni", "Ge", "Ge", "Ge", "Ni", "Ni", "Ni", "Ni", "Ni", "Ni", "Ni", "Ni", "Ni", "Ge", "Ge", "Ge", "Ge", "Ni", "Ni", "Ni", "Ni", "Ni", "Ni", "Ni", "Ni", "Ni", "Ni", "Ni", "Ni", "Ge", "Ge", "Ge", "Ge", "Ni", "Ni", "Ni", "Ni", "Ni", "Ni", "Ni", "Ni", "Ni", "Ni", "Ni", "Ni", "Ge", "Ge", "Ge", "Ge", "Ni", "Ni", "Ni", "Ni"], "cartesian_positions_angstrom": [[-2.178, 8.816, -18.054], [-6.353, 7.366, -17.984], [-4.261, 10.321, -17.971], [-4.222, 5.886, -17.959], [-0.069, 7.376, -17.931], [-0.084, 2.93, -17.913], [2.038, 5.882, -17.868], [-2.185, 4.413, -17.864], [-6.306, 5.131, -16.907], [-0.072, 5.159, -16.787], [-4.274, 8.092, -16.815], [2.053, 3.62, -16.731], [-4.198, 3.614, -16.746], [-2.202, 6.662, -16.713], [-0.148, 0.813, -16.69], [-2.166, 2.2, -16.62], [-2.133, 8.932, -15.661], [-6.416, 7.197, -15.537], [-4.144, 10.5, -15.533], [-4.311, 5.718, -15.463], [-0.138, 7.206, -15.432], [0.013, 3.148, -15.39], [1.923, 5.672, -15.29], [-1.995, 4.655, -15.261], [-6.341, 5.137, -14.678], [-0.057, 5.238, -14.345], [-4.107, 8.069, -14.252], [-2.061, 2.2, -14.022], [-3.513, 4.757, -13.638], [3.1, 4.663, -13.628], [-1.01, 8.645, -13.429], [1.392, 2.636, -13.358], [0.052, 5.815, -11.648], [-2.083, 1.514, -11.524], [4.048, 5.752, -11.491], [-4.02, 6.002, -11.468], [-1.93, 7.489, -11.364], [-6.331, 7.171, -11.329], [0.023, 4.408, -9.473], [-2.089, 2.971, -9.434], [-4.116, 4.512, -9.384], [-4.22, 10.24, -9.375], [-6.304, 8.763, -9.34], [-2.02, 8.948, -9.311], [2.087, 7.392, -7.34], [0.018, 5.883, -7.34], [4.142, 5.878, -7.315], [-2.049, 7.39, -7.295], [-4.146, 5.938, -7.27], [-6.281, 7.331, -7.255], [-2.087, 8.855, -5.218], [-6.262, 8.855, -5.218], [-2.087, 2.952, -5.218], [-4.174, 4.428, -5.218], [-4.174, 10.331, -5.218], [0.0, 4.428, -5.218], [-4.174, 5.904, -3.131], [-4.174, 11.807, -3.131], [0.0, 5.904, -3.131], [-2.087, 7.38, -3.131], [-6.262, 7.38, -3.131], [2.087, 7.38, -3.131], [-2.087, 8.855, -1.044], [-6.262, 8.855, -1.044], [-2.087, 2.952, -1.044], [-4.174, 4.428, -1.044], [-4.174, 10.331, -1.044], [0.0, 4.428, -1.044], [-4.174, 5.904, 1.044], [-8.349, 5.904, 1.044], [0.0, 5.904, 1.044], [-2.087, 7.38, 1.044], [-6.262, 7.38, 1.044], [2.087, 7.38, 1.044], [-2.087, 8.855, 3.131], [-6.262, 8.855, 3.131], [-2.087, 2.952, 3.131], [-4.174, 4.428, 3.131], [-4.174, 10.331, 3.131], [0.0, 4.428, 3.131], [-4.174, 5.904, 5.218], [-8.349, 5.904, 5.218], [0.0, 5.904, 5.218], [-2.087, 7.38, 5.218], [-6.262, 7.38, 5.218], [2.087, 7.38, 5.218], [-4.195, 10.318, 7.263], [-2.1, 8.865, 7.288], [-6.271, 8.843, 7.294], [0.007, 4.425, 7.307], [-4.176, 4.416, 7.329], [-2.084, 2.941, 7.342], [4.143, 5.9, 9.316], [-2.112, 7.333, 9.333], [0.012, 5.954, 9.352], [-6.283, 7.332, 9.36], [-4.197, 5.869, 9.44], [-2.08, 1.521, 9.511], [-4.128, 10.153, 11.248], [1.999, 2.956, 11.38], [-1.964, 8.72, 11.44], [-0.015, 4.516, 11.428], [-4.207, 4.455, 11.593], [-2.073, 3.01, 11.681], [3.922, 5.69, 13.269], [-6.991, 7.708, 13.609], [-1.315, 7.494, 13.676], [0.208, 5.226, 13.884], [-4.764, 4.966, 14.109], [-1.827, 2.32, 14.298], [2.416, 3.643, 14.37], [-3.993, 8.516, 14.569], [-2.984, 6.641, 14.821], [0.38, 7.639, 15.186], [0.158, 2.839, 15.197], [2.377, 6.122, 15.235], [-5.678, 7.195, 15.277], [-1.849, 8.887, 15.311], [-2.005, 4.337, 15.375], [-3.92, 10.434, 15.543], [0.317, 5.145, 16.523], [-5.948, 5.136, 16.603], [0.373, 0.762, 16.625], [-1.77, 2.219, 16.65], [-3.923, 3.654, 16.683], [2.371, 3.722, 16.706], [-1.66, 6.584, 16.707], [-3.841, 8.145, 16.739], [-3.808, 5.871, 17.7], [0.329, 7.353, 17.798], [2.427, 5.887, 17.786], [0.34, 2.941, 17.79], [-5.93, 7.367, 17.801], [-1.756, 8.838, 17.852], [-1.738, 4.41, 17.854], [-3.834, 10.336, 17.936], [0.326, 5.156, 19.056], [-3.854, 8.113, 19.126], [-1.761, 2.207, 19.091], [-5.927, 5.171, 19.059], [-1.767, 6.636, 19.093], [2.403, 3.689, 19.1], [-3.84, 3.68, 19.076], [0.314, 0.749, 19.068], [2.403, 5.908, 20.285], [0.325, 7.372, 20.296], [-1.758, 8.858, 20.302], [-3.864, 10.348, 20.336], [0.314, 2.955, 20.298], [-1.769, 4.428, 20.315], [-3.867, 5.9, 20.23], [-5.953, 7.379, 20.286], [2.399, 3.692, 21.547], [-1.75, 6.633, 21.534], [0.315, 0.744, 21.536], [-3.843, 3.674, 21.533], [0.328, 5.16, 21.536], [-3.85, 8.11, 21.515], [-1.764, 2.208, 21.539], [-5.937, 5.164, 21.509], [-3.857, 10.336, 22.76], [2.408, 5.897, 22.772], [0.33, 7.36, 22.792], [-1.752, 8.852, 22.755], [-5.949, 7.378, 22.747], [0.318, 2.958, 22.793], [-1.75, 4.424, 22.776], [-3.832, 5.878, 22.692], [-3.856, 8.113, 23.9], [0.327, 5.162, 24.026], [-5.94, 5.159, 23.936], [-1.76, 2.21, 23.983], [2.4, 3.689, 24.011], [-1.763, 6.64, 23.99], [0.307, 0.747, 24.003], [-3.825, 3.662, 23.996]]}, "structure_relaxed_in_r2scan": {"lattice_angstrom": [[4.174, 5.904, 0.0], [-8.349, 5.904, 0.0], [-1.692, -2.921, 43.167]], "species": ["Ni", "Ni", "Ni", "Ni", "Ni", "Ni", "Ni", "Ni", "Ni", "Ni", "Ni", "Ge", "Ge", "Ge", "Ge", "Ni", "Ni", "Ni", "Ni", "Ni", "Ni", "Ni", "Ni", "Ni", "P", "P", "In", "In", "P", "P", "In", "In", "In", "P", "In", "In", "P", "P", "P", "In", "P", "P", "In", "In", "P", "In", "In", "P", "In", "P", "In", "In", "In", "P", "P", "P", "In", "In", "In", "P", "P", "P", "In", "In", "In", "P", "P", "P", "In", "In", "In", "P", "P", "P", "In", "In", "In", "P", "P", "P", "In", "In", "In", "P", "P", "P", "P", "In", "In", "P", "P", "In", "In", "P", "In", "P", "In", "P", "P", "In", "In", "P", "P", "In", "In", "P", "P", "In", "In", "P", "Ni", "P", "Ni", "Ni", "Ni", "Ni", "Ni", "Ni", "Ni", "Ni", "Ni", "Ni", "Ge", "Ni", "Ge", "Ge", "Ge", "Ni", "Ni", "Ni", "Ni", "Ni", "Ni", "Ni", "Ni", "Ni", "Ge", "Ge", "Ge", "Ge", "Ni", "Ni", "Ni", "Ni", "Ni", "Ni", "Ni", "Ni", "Ni", "Ni", "Ni", "Ni", "Ge", "Ge", "Ge", "Ge", "Ni", "Ni", "Ni", "Ni", "Ni", "Ni", "Ni", "Ni", "Ni", "Ni", "Ni", "Ni", "Ge", "Ge", "Ge", "Ge", "Ni", "Ni", "Ni", "Ni"], "cartesian_positions_angstrom": [[-2.173, 8.808, -18.053], [-6.338, 7.361, -17.995], [-4.257, 10.29, -17.988], [-4.218, 5.876, -17.971], [-0.061, 7.36, -17.933], [-0.071, 2.925, -17.914], [2.042, 5.869, -17.865], [-2.177, 4.396, -17.871], [-6.318, 5.141, -16.911], [-0.076, 5.153, -16.776], [-4.269, 8.074, -16.804], [2.044, 3.619, -16.725], [-4.191, 3.6, -16.738], [-2.186, 6.651, -16.716], [-0.138, 0.819, -16.683], [-2.156, 2.19, -16.629], [-2.152, 8.942, -15.661], [-6.384, 7.224, -15.558], [-4.181, 10.468, -15.576], [-4.324, 5.747, -15.479], [-0.106, 7.219, -15.446], [0.001, 3.146, -15.391], [1.912, 5.698, -15.284], [-2.03, 4.597, -15.279], [-6.374, 5.144, -14.715], [-0.1, 5.258, -14.362], [-4.099, 8.058, -14.238], [-2.015, 2.17, -14.012], [-3.518, 4.782, -13.66], [3.083, 4.698, -13.65], [-0.985, 8.638, -13.455], [1.397, 2.662, -13.361], [0.049, 5.786, -11.657], [-2.104, 1.508, -11.511], [4.031, 5.757, -11.485], [-4.008, 6.008, -11.47], [-1.917, 7.497, -11.383], [-6.334, 7.162, -11.345], [0.025, 4.402, -9.463], [-2.088, 2.968, -9.423], [-4.112, 4.52, -9.385], [-4.219, 10.238, -9.378], [-6.302, 8.751, -9.346], [-2.014, 8.949, -9.322], [2.086, 7.39, -7.331], [0.016, 5.881, -7.346], [4.143, 5.873, -7.324], [-2.048, 7.397, -7.295], [-4.144, 5.94, -7.276], [-6.281, 7.331, -7.253], [-2.087, 8.855, -5.218], [-6.262, 8.855, -5.218], [-2.087, 2.952, -5.218], [-4.174, 4.428, -5.218], [-4.174, 10.331, -5.218], [0.0, 4.428, -5.218], [-4.174, 5.904, -3.131], [-4.174, 11.807, -3.131], [0.0, 5.904, -3.131], [-2.087, 7.38, -3.131], [-6.262, 7.38, -3.131], [2.087, 7.38, -3.131], [-2.087, 8.855, -1.044], [-6.262, 8.855, -1.044], [-2.087, 2.952, -1.044], [-4.174, 4.428, -1.044], [-4.174, 10.331, -1.044], [0.0, 4.428, -1.044], [-4.174, 5.904, 1.044], [-8.349, 5.904, 1.044], [0.0, 5.904, 1.044], [-2.087, 7.38, 1.044], [-6.262, 7.38, 1.044], [2.087, 7.38, 1.044], [-2.087, 8.855, 3.131], [-6.262, 8.855, 3.131], [-2.087, 2.952, 3.131], [-4.174, 4.428, 3.131], [-4.174, 10.331, 3.131], [0.0, 4.428, 3.131], [-4.174, 5.904, 5.218], [-8.349, 5.904, 5.218], [0.0, 5.904, 5.218], [-2.087, 7.38, 5.218], [-6.262, 7.38, 5.218], [2.087, 7.38, 5.218], [-4.192, 10.318, 7.259], [-2.095, 8.865, 7.294], [-6.265, 8.839, 7.3], [0.011, 4.422, 7.3], [-4.172, 4.418, 7.327], [-2.08, 2.935, 7.352], [4.154, 5.888, 9.323], [-2.108, 7.327, 9.327], [0.019, 5.947, 9.345], [-6.277, 7.334, 9.362], [-4.196, 5.863, 9.447], [-2.072, 1.514, 9.513], [-4.109, 10.142, 11.252], [2.01, 2.973, 11.377], [-1.938, 8.693, 11.444], [-0.012, 4.513, 11.42], [-4.2, 4.444, 11.589], [-2.063, 3.001, 11.688], [3.916, 5.681, 13.284], [-7.016, 7.728, 13.6], [-1.374, 7.448, 13.694], [0.221, 5.227, 13.88], [-4.838, 4.981, 14.073], [-1.841, 2.331, 14.308], [2.426, 3.646, 14.374], [-4.017, 8.514, 14.617], [-3.047, 6.624, 14.895], [0.357, 7.61, 15.203], [0.164, 2.854, 15.198], [2.367, 6.112, 15.257], [-5.702, 7.205, 15.272], [-1.865, 8.876, 15.296], [-1.941, 4.331, 15.403], [-3.874, 10.444, 15.544], [0.319, 5.159, 16.547], [-5.922, 5.13, 16.579], [0.351, 0.776, 16.636], [-1.763, 2.21, 16.651], [-3.902, 3.663, 16.675], [2.362, 3.757, 16.709], [-1.628, 6.588, 16.71], [-3.856, 8.171, 16.762], [-3.789, 5.88, 17.69], [0.341, 7.368, 17.814], [2.419, 5.896, 17.809], [0.341, 2.952, 17.799], [-5.942, 7.369, 17.801], [-1.744, 8.85, 17.851], [-1.738, 4.406, 17.867], [-3.83, 10.35, 17.938], [0.328, 5.164, 19.064], [-3.851, 8.123, 19.135], [-1.755, 2.212, 19.086], [-5.916, 5.184, 19.034], [-1.76, 6.643, 19.088], [2.4, 3.692, 19.099], [-3.838, 3.687, 19.079], [0.321, 0.754, 19.078], [2.407, 5.91, 20.297], [0.331, 7.377, 20.303], [-1.754, 8.869, 20.296], [-3.86, 10.353, 20.334], [0.316, 2.959, 20.308], [-1.765, 4.439, 20.322], [-3.863, 5.906, 20.216], [-5.95, 7.382, 20.283], [2.401, 3.694, 21.546], [-1.742, 6.639, 21.532], [0.316, 0.753, 21.539], [-3.839, 3.678, 21.53], [0.333, 5.164, 21.543], [-3.841, 8.111, 21.514], [-1.763, 2.213, 21.543], [-5.931, 5.17, 21.499], [-3.85, 10.338, 22.753], [2.411, 5.898, 22.778], [0.333, 7.368, 22.792], [-1.746, 8.856, 22.746], [-5.943, 7.384, 22.738], [0.322, 2.964, 22.798], [-1.748, 4.426, 22.779], [-3.83, 5.88, 22.686], [-3.852, 8.119, 23.896], [0.33, 5.167, 24.041], [-5.935, 5.163, 23.933], [-1.76, 2.216, 23.997], [2.408, 3.687, 24.014], [-1.765, 6.646, 23.987], [0.318, 0.751, 23.995], [-3.834, 3.672, 23.99]]}}, {"contact_face": "(110)", "contact_strains_percent": [-3.5, -3.5], "area_angstrom2": 49.3, "formula": "Ge15In26Ni50P27", "electron_barrier_eV": 0.3, "hole_barrier_eV": 1.03, "interface_energy_J_per_m2": 0.8, "rough_electron_barriers_at_the_semiconductors_upper_and_lower_faces_from_the_field_in_its_middle_eV": [0.17, 0.43], "k_mesh": [4, 4, 1], "largest_force_eV_per_angstrom": 0.067, "relaxation_settled": true, "thickest_mixed_layer_angstrom": 1.2, "contact_atoms": 65, "contact_atoms_over_3.6_angstrom_from_the_semiconductors": 37, "structure_from_the_learned_potential": {"lattice_angstrom": [[0.0, 5.904, 0.0], [-8.349, 0.0, 0.0], [-1.669, -2.669, 41.034]], "species": ["Ni", "Ni", "Ni", "Ni", "Ni", "Ni", "Ge", "Ge", "Ge", "Ni", "Ni", "Ni", "Ni", "P", "P", "In", "Ni", "Ni", "Ni", "Ni", "In", "P", "P", "In", "In", "In", "P", "In", "P", "In", "In", "P", "P", "In", "In", "P", "P", "In", "In", "P", "P", "In", "In", "P", "P", "In", "In", "P", "P", "In", "In", "P", "P", "P", "In", "In", "P", "In", "In", "P", "P", "P", "P", "In", "In", "In", "In", "P", "P", "P", "Ni", "Ni", "Ni", "Ni", "Ni", "Ni", "Ni", "Ge", "Ni", "Ge", "Ni", "Ge", "Ni", "Ni", "Ni", "Ni", "Ni", "Ni", "Ge", "Ge", "Ge", "Ni", "Ni", "Ni", "Ni", "Ni", "Ni", "Ni", "Ni", "Ni", "Ge", "Ge", "Ge", "Ni", "Ni", "Ni", "Ni", "Ni", "Ni", "Ni", "Ni", "Ni", "Ge", "Ge", "Ge", "Ni", "Ni", "Ni"], "cartesian_positions_angstrom": [[-2.086, 4.655, -15.31], [-3.5, 0.723, -15.304], [-6.334, 4.572, -15.246], [-7.774, 0.664, -15.206], [-0.67, 2.685, -15.212], [-4.89, 2.691, -15.037], [-5.743, 0.606, -14.121], [-2.682, 2.726, -14.094], [0.011, 4.638, -13.871], [-1.546, 0.578, -13.766], [-4.09, 4.794, -13.775], [-7.042, 2.622, -13.672], [-4.074, 1.356, -12.753], [-5.242, 3.317, -12.599], [-2.748, 5.617, -12.136], [-0.765, 2.214, -11.93], [-3.044, 3.452, -11.84], [-0.703, 5.264, -11.646], [-7.039, 3.854, -11.43], [-4.735, 5.153, -11.381], [-6.699, 0.776, -11.193], [-0.054, 4.518, -9.606], [-4.272, 4.407, -9.388], [-2.134, 2.994, -9.379], [-6.271, 2.898, -9.182], [-0.006, 5.858, -7.378], [-2.064, 1.475, -7.332], [-4.129, 5.888, -7.322], [-6.267, 1.388, -7.196], [-2.087, 2.952, -5.218], [-6.262, 2.952, -5.218], [-4.174, 4.428, -5.218], [0.0, 4.428, -5.218], [0.0, 0.0, -3.131], [-4.174, 0.0, -3.131], [-2.087, 1.476, -3.131], [-6.262, 1.476, -3.131], [-6.262, 2.952, -1.044], [-2.087, 2.952, -1.044], [0.0, 4.428, -1.044], [-4.174, 4.428, -1.044], [-4.174, 0.0, 1.044], [0.0, 0.0, 1.044], [-6.262, 1.476, 1.044], [-2.087, 1.476, 1.044], [-2.087, 2.952, 3.131], [-6.262, 2.952, 3.131], [-4.174, 4.428, 3.131], [0.0, 4.428, 3.131], [0.0, 0.0, 5.218], [-4.174, 0.0, 5.218], [-2.087, 1.476, 5.218], [-6.262, 1.476, 5.218], [-4.178, 4.396, 7.269], [-2.082, 2.939, 7.308], [-6.279, 2.943, 7.316], [-0.007, 4.424, 7.315], [-4.204, 5.913, 9.292], [-0.005, 5.9, 9.389], [-2.1, 1.456, 9.414], [-6.282, 1.471, 9.435], [-4.202, 4.377, 11.296], [-8.321, 4.386, 11.444], [-2.075, 2.939, 11.494], [-6.256, 2.85, 11.611], [-4.605, 5.694, 13.394], [-8.293, 5.348, 13.779], [-1.879, 1.998, 13.935], [-6.207, 2.217, 14.213], [-3.081, 3.873, 14.638], [-4.065, 1.802, 14.947], [-8.238, 1.781, 14.997], [-2.245, 0.103, 15.102], [-6.364, 0.192, 15.232], [-5.226, 3.899, 15.325], [-1.069, 3.819, 15.495], [-0.269, 5.886, 16.629], [-7.27, 3.98, 16.658], [-5.945, 2.03, 16.676], [-4.469, 0.034, 16.711], [-3.142, 3.936, 16.772], [-1.692, 1.921, 16.847], [-3.824, 1.958, 17.977], [-6.567, 0.027, 17.962], [-2.4, 5.902, 17.987], [-7.963, 1.982, 17.99], [-5.208, 3.944, 18.012], [-1.007, 3.954, 18.025], [-0.307, 5.92, 19.293], [-5.889, 1.978, 19.309], [-3.109, 3.939, 19.341], [-1.715, 1.974, 19.309], [-7.276, 3.955, 19.281], [-4.494, 5.906, 19.285], [-6.581, 5.915, 20.586], [-7.971, 1.983, 20.592], [-3.806, 1.971, 20.593], [-5.2, 3.945, 20.602], [-1.01, 3.95, 20.597], [-2.404, 5.915, 20.597], [-7.276, 3.949, 21.885], [-4.5, 5.909, 21.889], [-1.707, 1.976, 21.893], [-0.312, 5.918, 21.896], [-5.888, 1.969, 21.897], [-3.107, 3.946, 21.89], [-5.203, 3.942, 23.189], [-6.587, 5.916, 23.22], [-2.407, 5.908, 23.184], [-3.797, 1.978, 23.164], [-7.96, 1.984, 23.187], [-1.014, 3.944, 23.18], [-5.892, 1.97, 24.513], [-3.097, 3.956, 24.468], [-0.31, 5.89, 24.488], [-7.293, 3.956, 24.501], [-4.499, 5.929, 24.476], [-1.7, 1.963, 24.459]]}, "structure_relaxed_in_r2scan": {"lattice_angstrom": [[0.0, 5.904, 0.0], [-8.349, 0.0, 0.0], [-1.649, -2.666, 41.055]], "species": ["Ni", "Ni", "Ni", "Ni", "Ni", "Ni", "Ge", "Ge", "Ge", "Ni", "Ni", "Ni", "Ni", "P", "P", "In", "Ni", "Ni", "Ni", "Ni", "In", "P", "P", "In", "In", "In", "P", "In", "P", "In", "In", "P", "P", "In", "In", "P", "P", "In", "In", "P", "P", "In", "In", "P", "P", "In", "In", "P", "P", "In", "In", "P", "P", "P", "In", "In", "P", "In", "In", "P", "P", "P", "P", "In", "In", "In", "In", "P", "P", "P", "Ni", "Ni", "Ni", "Ni", "Ni", "Ni", "Ni", "Ge", "Ni", "Ge", "Ni", "Ge", "Ni", "Ni", "Ni", "Ni", "Ni", "Ni", "Ge", "Ge", "Ge", "Ni", "Ni", "Ni", "Ni", "Ni", "Ni", "Ni", "Ni", "Ni", "Ge", "Ge", "Ge", "Ni", "Ni", "Ni", "Ni", "Ni", "Ni", "Ni", "Ni", "Ni", "Ge", "Ge", "Ge", "Ni", "Ni", "Ni"], "cartesian_positions_angstrom": [[-2.106, 4.643, -15.328], [-3.523, 0.724, -15.32], [-6.353, 4.582, -15.274], [-7.786, 0.65, -15.226], [-0.691, 2.685, -15.218], [-4.92, 2.697, -15.084], [-5.734, 0.601, -14.16], [-2.718, 2.713, -14.105], [0.008, 4.64, -13.854], [-1.572, 0.571, -13.796], [-4.096, 4.776, -13.761], [-7.041, 2.613, -13.708], [-4.131, 1.348, -12.714], [-5.271, 3.318, -12.6], [-2.753, 5.619, -12.13], [-0.744, 2.214, -11.986], [-3.045, 3.426, -11.865], [-0.696, 5.318, -11.638], [-7.078, 3.862, -11.433], [-4.729, 5.105, -11.354], [-6.634, 0.804, -11.191], [-0.058, 4.527, -9.611], [-4.257, 4.399, -9.346], [-2.13, 2.993, -9.383], [-6.288, 2.92, -9.174], [0.016, 5.846, -7.384], [-2.043, 1.471, -7.331], [-4.12, 5.908, -7.311], [-6.263, 1.396, -7.192], [-2.087, 2.952, -5.218], [-6.262, 2.952, -5.218], [-4.174, 4.428, -5.218], [0.0, 4.428, -5.218], [0.0, 0.0, -3.131], [-4.174, 0.0, -3.131], [-2.087, 1.476, -3.131], [-6.262, 1.476, -3.131], [-6.262, 2.952, -1.044], [-2.087, 2.952, -1.044], [0.0, 4.428, -1.044], [-4.174, 4.428, -1.044], [-4.174, 0.0, 1.044], [0.0, 0.0, 1.044], [-6.262, 1.476, 1.044], [-2.087, 1.476, 1.044], [-2.087, 2.952, 3.131], [-6.262, 2.952, 3.131], [-4.174, 4.428, 3.131], [0.0, 4.428, 3.131], [0.0, 0.0, 5.218], [-4.174, 0.0, 5.218], [-2.087, 1.476, 5.218], [-6.262, 1.476, 5.218], [-4.18, 4.398, 7.267], [-2.082, 2.94, 7.318], [-6.279, 2.939, 7.327], [-0.006, 4.425, 7.31], [-4.202, 5.908, 9.302], [-0.005, 5.899, 9.395], [-2.102, 1.456, 9.417], [-6.278, 1.47, 9.44], [-4.202, 4.383, 11.317], [-8.33, 4.397, 11.462], [-2.07, 2.936, 11.51], [-6.263, 2.861, 11.619], [-4.629, 5.698, 13.416], [-8.306, 5.371, 13.798], [-1.888, 1.987, 13.961], [-6.207, 2.208, 14.211], [-3.088, 3.872, 14.639], [-4.046, 1.801, 14.948], [-8.248, 1.808, 15.013], [-2.257, 0.11, 15.154], [-6.371, 0.196, 15.245], [-5.228, 3.88, 15.312], [-1.074, 3.836, 15.502], [-0.234, 5.893, 16.61], [-7.266, 3.973, 16.631], [-5.944, 2.025, 16.677], [-4.464, 0.026, 16.697], [-3.149, 3.939, 16.778], [-1.688, 1.941, 16.846], [-3.82, 1.95, 17.98], [-6.556, 0.018, 17.957], [-2.378, 5.916, 17.967], [-7.957, 1.983, 17.988], [-5.208, 3.941, 18.008], [-1.001, 3.954, 18.021], [-0.299, 5.918, 19.276], [-5.882, 1.974, 19.297], [-3.102, 3.936, 19.335], [-1.708, 1.977, 19.314], [-7.273, 3.952, 19.288], [-4.48, 5.895, 19.287], [-6.573, 5.914, 20.578], [-7.967, 1.979, 20.585], [-3.802, 1.971, 20.581], [-5.198, 3.94, 20.601], [-1.005, 3.949, 20.594], [-2.394, 5.915, 20.589], [-7.273, 3.946, 21.892], [-4.493, 5.904, 21.892], [-1.703, 1.975, 21.901], [-0.309, 5.916, 21.894], [-5.882, 1.964, 21.89], [-3.1, 3.945, 21.884], [-5.195, 3.933, 23.189], [-6.582, 5.915, 23.214], [-2.404, 5.904, 23.192], [-3.792, 1.981, 23.154], [-7.953, 1.978, 23.182], [-1.017, 3.946, 23.18], [-5.884, 1.964, 24.535], [-3.096, 3.953, 24.493], [-0.307, 5.883, 24.513], [-7.294, 3.95, 24.484], [-4.494, 5.93, 24.47], [-1.696, 1.957, 24.461]]}}], "notes_on_the_results": {"notes": ["the search could add or remove atoms at the chemical potentials given, as if from a reservoir, and the interface energy includes what that gained; had the two crystals been their only source, with pure elements left over, the same cells would give 0.93 J/m², or less if those elements reacted in turn"]}, "run_times": ["structure search with the learned potential PET-MAD, 4 runs (118 to 256 atoms): 792 to 1,726 s each on 16 vCPUs (AMD EPYC).", "r²SCAN relaxation in our DFT code, 3 runs (118 to 189 atoms): 131 to 430 s each on 16 vCPUs (AMD EPYC, Intel Xeon).", "r²SCAN single point in our DFT code (189 atoms): 1,769 s on 60 vCPUs (Intel Xeon).", "r²SCAN single point in our DFT code (176 atoms): 248 s on 60 vCPUs (Intel Xeon).", "r²SCAN single point in our DFT code (118 atoms): 206 s on 16 vCPUs (AMD EPYC)."]}